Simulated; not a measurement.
{"formula": "Hf(HPO3)2", "space_group": "P-3", "property": "spin–orbit splittings at the band edges", "method": {"name": "r²SCAN with spin–orbit coupling", "program": "dft", "known_error": "In our tests on 11 semiconductors with no atom heavier than tellurium, r²SCAN's split-off energies were typically 5% under the measured ones (in Carrier and Wei, arXiv:cond-mat/0403409), while its gaps are usually too narrow, and its spin splittings have had only one test against measurement (Sakano et al., arXiv:1205.3005)."}, "notes": ["The bands, and so the gap, were made self-consistent with spin–orbit coupling, with no atom moved.", "The crystal has an inversion, which with time reversal keeps every level twofold, so no band's spins are split.", "Coordinates of k are in the reciprocal axes of the conventional cell.", "The remaining notes are on the crystal's structure and ground state.", "The gap in r²SCAN+rVV10 is typically 20 to 30% too narrow, by our tests."], "values": {"r²SCAN_gap_without_the_coupling_eV": 5.77, "r²SCAN_gap_with_the_coupling_eV": 5.72, "valence_top_at": "near k = (0, 0, 0.25)", "conduction_bottom_at": "Γ", "valence_spin_splitting_meV": 0, "valence_spin_splitting_coefficient_α_eV_Å": 0, "conduction_spin_splitting_meV": 0, "conduction_spin_splitting_coefficient_α_eV_Å": 0}, "structure": {"cell": {"a": 5.382, "c": 5.347}, "sites": [["Hf", "1a", 0, 0, 0], ["H", "2d", "1/3", "2/3", 0.4361], ["P", "2d", "1/3", "2/3", 0.6966], ["O", "6g", 0.1363, 0.3582, 0.78]], "relaxed_in": "r²SCAN+rVV10", "starting_structure": "a calculated one from the Open Quantum Materials Database"}, "ground_state": {"method": "r²SCAN+rVV10", "program": "dft", "energy_above_hull_meV_per_atom": 0, "magnetic_order": "none"}, "notes_on_the_results": {"notes": ["Without the coupling, the conduction edge at Γ has three levels within 440 meV. With it, the second pair of levels there lies 427 meV higher than the first, and the third 601 meV higher. The closest fit to one threefold level has a split-off energy of 313 meV. That doesn't count as a value, since levels so far apart may be unrelated, and fit by chance.", "Without the coupling, the valence edge isn't a threefold level that lies clear of the other bands, so it gets no split-off energy."]}, "run_times": {"this_property": ["r²SCAN single point, 2 runs (11 atoms): 6 s (81 k-points) and 11 s (324 k-points) on 4 vCPUs (Intel Xeon).", "r²SCAN single point with band energies, 2 runs (11 atoms, 81 k-points): 8 s (bands at 13 k-points) and 12 s (bands at 91 k-points) on 4 vCPUs (Intel Xeon).", "r²SCAN+SOC single point with band energies (11 atoms, 81 k-points, with a search for the band edges over many further k-points): 9 s on 16 vCPUs (Intel Xeon).", "Together these used 4.9 vCPU-minutes."]}}